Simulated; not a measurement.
{"formula": "LiZr2(AsO4)3", "space_group": "R-3c", "property": "relaxed structure and formation energy", "method": {"name": "r²SCAN", "program": "dft", "known_error": "On oxides and halides in our tests, it missed measured formation enthalpies by 0.07 eV per atom and volumes by 1% on average. Its competing phases and elements may have used any of our builds. Put on one zero, their energies agreed within 0.13 meV per atom in nine of ten, but about one magnetic run in fifty ended in another state."}, "notes": ["A learned potential took the relaxation's first steps, and DFT finished it. No distortion of lower symmetry was looked for, except any that an order of spins or orbitals brings, so the crystal may be unstable against one.", "The hull is built from a list of measured and predicted phases of these elements, in the same method. Most of those were relaxed by a learned potential and then loosely by DFT, which in a few left the potential's cell as it was.", "In our tests the cohesive energies of 22 transition metals missed by 0.4 eV per atom on average, and a compound carries its elements' errors in proportion.", "A label such as O1 counts that element's sites, in the structure's order.", "Through its 6 O, Li shares faces with 2 Zr, and corners with 6 As. Through its 6 O, Zr shares a face with 1 Li, and corners with 6 As. Through its 4 O, As shares corners with 2 Li and 4 Zr.", "The formation energy is relative to bcc Li, ω-Zr (lower in r²SCAN than its usual form), black As (not its usual form) and O₂ molecules.", "A real form can lie above another if it is made at high pressure or temperature. DFT can also misrank two forms, as r²SCAN puts rutile above anatase, and hcp Co above bcc.", "The gap in r²SCAN is typically 20 to 30% too narrow, by our tests."], "values": {"formation_energy_eV_per_atom": -2.251, "energy_above_hull_meV_per_atom": 16, "cohesive_energy_eV_per_atom": 5.34, "band_gap_eV": 4.63, "gap_is_direct": true, "least_direct_gap_eV": 4.63, "density_g_per_cm3": 3.71, "volume_Å3_per_atom": 15.06, "magnetic_order": "none", "dimensions_of_bonding": 3, "is_polar": false, "nearest_neighbours_Å": {"As–O": 1.68, "Zr–O": 2.04, "Li–O": 2.33}, "neighbours": {"Li": "6 O at 2.33 Å", "Zr": "6 O (3 at 2.04 and 3 at 2.12 Å) [ZrO₆ octahedron, angles 81 to 95°]", "As": "4 O at 1.68 Å [AsO₄ tetrahedron, angles 107 to 113°]", "O1": "1 As at 1.68 Å and 1 Zr at 2.04 Å (As–O–Zr 157°)", "O2": "1 As at 1.68 Å, 1 Zr at 2.12 Å and 1 Li at 2.33 Å"}, "shortest_distances_of_other_pairs_Å": {"Li–Zr": 3.11}, "lowest_mixture_of_other_formulas": [{"formula": "Zr2O(AsO4)2", "space_group": "C2/m", "share_of_atoms": 0.481, "formation_energy_eV_per_atom": -2.461, "structure_is_by_analogy": true}, {"formula": "ZrAs2O7", "space_group": "P2_1/c", "share_of_atoms": 0.37, "formation_energy_eV_per_atom": -2.053, "structure_is_by_analogy": true}, {"formula": "Li3AsO4", "space_group": "Pmn2_1", "share_of_atoms": 0.148, "formation_energy_eV_per_atom": -2.087, "structure_is_from": "the Materials Project"}], "energy_above_that_mixture_meV_per_atom": 4}, "structure": {"cell": {"a": 9.205, "c": 22.167}, "sites": [["Li", "6b", 0, 0, 0], ["Zr", "12c", 0, 0, 0.1404], ["As", "18e", 0.2947, 0, 0.25], ["O", "36f", 0.0038, 0.1902, 0.3113], ["O", "36f", 0.0186, 0.1809, 0.9229]], "relaxed_in": "r²SCAN", "before_relaxation": {"source": "a calculated one from the Materials Project", "space_group": "R-3c", "cell": {"a": 9.334, "c": 22.595}, "sites": [["Li", "6b", 0, 0, 0], ["Zr", "12c", 0, 0, 0.1404], ["As", "18e", 0.2933, 0, 0.25], ["O", "36f", 0.0033, 0.1889, 0.3116], ["O", "36f", 0.023, 0.1824, 0.9227]]}}, "notes_on_the_results": {"notes": ["The crystal lies 16 meV per atom above another structure of this formula, one from the Materials Project in space group P2_1/c. That structure has a formation energy of −2.267 eV per atom and 15.0 Å³ per atom, and is listed with 72 atoms in its primitive cell. On its own mesh of k-points, that structure's gap is 4.9 eV in r²SCAN.", "The relaxed crystal is itself among the listed phases, one from the Materials Project, and the Materials Project or the COD lists a sample in its space group.", "No moments survive from a start with parallel spins.", "The band gap is direct, at Γ."]}, "run_times": {"relaxation_and_ground_state": ["The learned potential PET-MAD, first guess at the structure, which DFT may not use (36 atoms): 14 s on 4 vCPUs (Intel Xeon).", "r²SCAN single point (36 atoms, 16 k-points, spin-polarised): 17 s on 4 vCPUs (AMD EPYC).", "r²SCAN single point (36 atoms, 4×4×4 k-mesh): 9 s on 16 vCPUs (AMD EPYC).", "r²SCAN relaxation (36 atoms, 16 k-points, 4 steps): 9 s on 16 vCPUs (AMD EPYC).", "r²SCAN single point with band energies (36 atoms, 16 k-points, bands at 30 k-points): 14 s on 16 vCPUs (AMD EPYC).", "r²SCAN single point with band energies (36 atoms, 16 k-points, bands at 3 k-points): 13 s on 4 vCPUs (AMD EPYC).", "Together these used 11 vCPU-minutes."]}}